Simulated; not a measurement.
{"material": "amorphous Dy₀.₈Zr₀.₂O₁.₆ on GaN", "family": "amorphous insulators on GaN and silicon carbide", "design": {"channel": "GaN", "host": "Dy", "guest": "Zr", "share": 0.2, "nitrogen": 0}, "what": "one cell of amorphous Dy₀.₈Zr₀.₂O₁.₆", "formula": "Dy32Zr8O64", "method": "Quenched from the melt with the learned potential PET-MAD, which also gave the vibrations, and relaxed with its cell in r²SCAN (our DFT code). The gap with vibrations is from one snapshot, so its difference from the gap at rest is noisy. A gap is at Γ. It passes over one filled level for every 20 anions, and up to as many empty ones that are spread over fewer than ten atoms. The optical permittivity is from r²SCAN in VASP.", "check_against_measurements": {"summary": "Barriers for holes were compared with 18 photoemission values from three groups, mostly of simple oxides on GaN. A change of insulator within one group's values was 0.63 eV off, against 1.03 eV for predicting no change, but among the metal oxides alone it was hardly better than predicting no change. Barriers for electrons failed the same check (1.6 eV off, no better than no change), and oxynitrides, the interface's own dipole and the other properties are unchecked.", "properties": {"barrier for holes": {"bar": "missed, with an error in a change of 0.63 eV, where 0.5 was allowed and predicting no change gives 1.03", "least_change_taken_as_resolved": "0.65 eV"}}, "failed": {"barrier for electrons": "an error in a change of 1.63 eV, against a bar of 0.50 and 1.60 for predicting no change"}}, "known_limit": "Against 12 measured cases on GaN and SiC, ten of this method's conduction edges were within about 0.8 eV, as often high as low. MgO's was about 3 eV too low, and that of an oxide of Al and Ti 1.5 eV too high. So a change in the barrier for electrons between insulators was no better than predicting none. Where our DFT code holds a lanthanide's 4f shell in the core, it uses pslibrary's PAW files with an added f projector. That projector was set by agreement with VASP, so a repeat in VASP isn't wholly independent.", "caveats": ["The learned potential treated Dy as Y. DFT has Dy with its 4f shell in the core, so the edges leave out any 4f levels.", "By our own rule, a cell is partly crystallised if its cations' strongest Bragg peak is over half a perfect crystal's. Glassy ones have 0.15 to 0.4 of it, and some lie between.", "The hybrid's gaps of these glasses can miss those of real films by about 2 eV either way. Silica's is 9.9 eV against a measured 8.9 (Afanas'ev and Stesmans, 2000), and MgO's barriers on GaN are 2.3 eV for holes and 0.1 for electrons, against a measured 1.2 and 2.8 (Supardan and colleagues, 2019)."], "quench_ps": 13.8, "partly_crystallised": true, "density_g_cm3": 7.851, "optical_permittivity_zz": 4.062, "gap_ev": {"r2scan": 4.367, "hse06": 5.358, "dielectric_dependent_pbe0": 6.062, "dielectric_dependent_pbe0_with_vibrations": 5.908}, "cations": {"Dy": {"anions_around": 6.531, "median_bond_angstrom": 2.289}, "Zr": {"anions_around": 6.125, "median_bond_angstrom": 2.134}}, "largest_force_left_ev_angstrom": 0.058, "structure_from_learned_potential": {"lattice_angstrom": [[11.404, 0.0, 0.0], [0.0, 11.404, 0.0], [0.0, 0.0, 11.404]], "sites_fractional": [["O", 0.9488, 0.827, 0.1794], ["O", 0.3094, 0.9891, 0.404], ["Dy", 0.7555, 0.6313, 0.6183], ["O", 0.0296, 0.0894, 0.0034], ["Dy", 0.351, 0.6058, 0.4477], ["Zr", 0.2016, 0.2911, 0.7837], ["O", 0.952, 0.3975, 0.4487], ["O", 0.7183, 0.659, 0.2318], ["Zr", 0.562, 0.6924, 0.8886], ["O", 0.4338, 0.8246, 0.8767], ["O", 0.4775, 0.6258, 0.3078], ["Zr", 0.6854, 0.1605, 0.8596], ["Dy", 0.078, 0.979, 0.8558], ["O", 0.6811, 0.0341, 0.7366], ["O", 0.5337, 0.2398, 0.7904], ["Dy", 0.5536, 0.861, 0.5995], ["Dy", 0.0317, 0.5914, 0.8092], ["O", 0.3611, 0.1947, 0.1641], ["Dy", 0.4491, 0.2617, 0.9781], ["O", 0.9032, 0.5585, 0.9473], ["Dy", 0.8319, 0.702, 0.0665], ["Zr", 0.5017, 0.4217, 0.7226], ["Dy", 0.1091, 0.6529, 0.2497], ["Dy", 0.796, 0.8771, 0.8117], ["O", 0.6077, 0.32, 0.5934], ["Dy", 0.8619, 0.7875, 0.3489], ["O", 0.4318, 0.9963, 0.6695], ["O", 0.6604, 0.5016, 0.7548], ["Zr", 0.043, 0.5158, 0.539], ["O", 0.7303, 0.9005, 0.2472], ["O", 0.8761, 0.9348, 0.4686], ["Zr", 0.1588, 0.9219, 0.345], ["O", 0.12, 0.2873, 0.1788], ["Dy", 0.5501, 0.3907, 0.4231], ["O", 0.1273, 0.4191, 0.8942], ["O", 0.0873, 0.0328, 0.2303], ["Dy", 0.819, 0.4981, 0.3232], ["Dy", 0.561, 0.537, 0.1478], ["O", 0.8423, 0.187, 0.4879], ["O", 0.7722, 0.0768, 0.0044], ["O", 0.4179, 0.4236, 0.0767], ["Dy", 0.2731, 0.3214, 0.5036], ["Dy", 0.9787, 0.089, 0.5831], ["O", 0.133, 0.1917, 0.4668], ["Dy", 0.0038, 0.8063, 0.5855], ["O", 0.578, 0.0054, 0.462], ["O", 0.2243, 0.9186, 0.7438], ["Dy", 0.3018, 0.5312, 0.951], ["O", 0.9479, 0.9561, 0.7156], ["O", 0.7845, 0.2842, 0.7804], ["O", 0.2762, 0.1784, 0.9136], ["O", 0.8911, 0.7257, 0.7289], ["Dy", 0.7507, 0.2545, 0.1414], ["Dy", 0.345, 0.8145, 0.0812], ["O", 0.7145, 0.4871, 0.4865], ["O", 0.53, 0.08, 0.96], ["O", 0.425, 0.4716, 0.5722], ["O", 0.0597, 0.7806, 0.3902], ["O", 0.8918, 0.3543, 0.2253], ["Dy", 0.5853, 0.7814, 0.3151], ["O", 0.1901, 0.5281, 0.1223], ["O", 0.944, 0.5835, 0.191], ["O", 0.446, 0.2191, 0.4448], ["Dy", 0.2867, 0.3785, 0.2039], ["Dy", 0.0102, 0.4253, 0.077], ["O", 0.193, 0.6739, 0.8844], ["O", 0.8665, 0.3318, 0.9984], ["O", 0.2352, 0.7971, 0.2357], ["O", 0.6234, 0.1243, 0.2274], ["O", 0.107, 0.958, 0.5206], ["Dy", 0.5295, 0.1485, 0.6086], ["O", 0.1667, 0.5433, 0.4054], ["Dy", 0.3798, 0.0069, 0.8557], ["Dy", 0.4503, 0.0851, 0.3075], ["O", 0.6719, 0.5715, 0.9886], ["Dy", 0.802, 0.348, 0.5949], ["O", 0.1259, 0.662, 0.6406], ["Dy", 0.9991, 0.2338, 0.3254], ["O", 0.3991, 0.7511, 0.5642], ["O", 0.6758, 0.7595, 0.4816], ["O", 0.9093, 0.6428, 0.4834], ["Dy", 0.6279, 0.9732, 0.0898], ["O", 0.476, 0.9038, 0.1922], ["O", 0.2488, 0.9549, 0.9975], ["Dy", 0.196, 0.1214, 0.0896], ["O", 0.4374, 0.5939, 0.7988], ["O", 0.3268, 0.2215, 0.656], ["O", 0.6532, 0.3997, 0.2541], ["O", 0.6833, 0.8136, 0.9762], ["Zr", 0.9298, 0.9932, 0.1079], ["O", 0.1041, 0.1465, 0.7304], ["O", 0.9165, 0.4892, 0.6776], ["Dy", 0.2972, 0.7396, 0.7358], ["O", 0.3618, 0.3831, 0.8364], ["O", 0.3663, 0.4224, 0.3619], ["Dy", 0.7476, 0.0511, 0.376], ["O", 0.9272, 0.8768, 0.956], ["O", 0.1564, 0.4046, 0.6376], ["O", 0.4489, 0.6585, 0.0371], ["Zr", 0.7685, 0.4337, 0.8995], ["O", 0.869, 0.1155, 0.2311], ["O", 0.6461, 0.7591, 0.7376], ["Dy", 0.2586, 0.0443, 0.5902], ["O", 0.642, 0.3187, 0.9818]]}, "structure_after_r2scan": {"lattice_angstrom": [[11.372, 0.145, 0.027], [0.145, 11.476, -0.103], [0.027, -0.103, 11.273]], "sites_fractional": [["O", 0.958, 0.8195, 0.1829], ["O", 0.3074, 0.9911, 0.4032], ["Dy", 0.7589, 0.6321, 0.6201], ["O", 0.0273, 0.087, 0.008], ["Dy", 0.3475, 0.6083, 0.4466], ["Zr", 0.2019, 0.292, 0.7837], ["O", 0.9504, 0.3981, 0.4473], ["O", 0.7165, 0.6601, 0.2315], ["Zr", 0.5639, 0.6904, 0.8895], ["O", 0.4341, 0.8232, 0.8769], ["O", 0.4808, 0.6282, 0.3121], ["Zr", 0.6863, 0.1593, 0.8559], ["Dy", 0.0777, 0.9787, 0.8567], ["O", 0.6796, 0.0307, 0.7323], ["O", 0.535, 0.2418, 0.7877], ["Dy", 0.555, 0.8635, 0.6027], ["Dy", 0.0326, 0.5893, 0.8099], ["O", 0.3608, 0.1964, 0.1633], ["Dy", 0.4488, 0.2619, 0.9763], ["O", 0.9021, 0.5555, 0.9477], ["Dy", 0.8307, 0.7, 0.0689], ["Zr", 0.5022, 0.4236, 0.7217], ["Dy", 0.1059, 0.6556, 0.2464], ["Dy", 0.7954, 0.8778, 0.8157], ["O", 0.6075, 0.3194, 0.5898], ["Dy", 0.8622, 0.7882, 0.354], ["O", 0.4296, 0.9999, 0.67], ["O", 0.6628, 0.4994, 0.7525], ["Zr", 0.0429, 0.5152, 0.5364], ["O", 0.7347, 0.9002, 0.2441], ["O", 0.8762, 0.9386, 0.4696], ["Zr", 0.1586, 0.9204, 0.3471], ["O", 0.1188, 0.2879, 0.181], ["Dy", 0.5492, 0.392, 0.4214], ["O", 0.1257, 0.4203, 0.8939], ["O", 0.0879, 0.0307, 0.2311], ["Dy", 0.8165, 0.4988, 0.3225], ["Dy", 0.559, 0.5368, 0.1488], ["O", 0.843, 0.1895, 0.4836], ["O", 0.7717, 0.0735, 0.9986], ["O", 0.4175, 0.4244, 0.0785], ["Dy", 0.2722, 0.3219, 0.5002], ["Dy", 0.9736, 0.0883, 0.5864], ["O", 0.1338, 0.1932, 0.4682], ["Dy", 0.0086, 0.8061, 0.5896], ["O", 0.5752, 0.0037, 0.4583], ["O", 0.2249, 0.9153, 0.7426], ["Dy", 0.3021, 0.5325, 0.9527], ["O", 0.9454, 0.9575, 0.719], ["O", 0.7869, 0.2794, 0.7761], ["O", 0.2761, 0.1799, 0.9145], ["O", 0.8944, 0.7278, 0.7321], ["Dy", 0.7516, 0.253, 0.1393], ["Dy", 0.3457, 0.8161, 0.0825], ["O", 0.7115, 0.4901, 0.488], ["O", 0.5303, 0.0802, 0.9563], ["O", 0.4223, 0.4742, 0.5724], ["O", 0.0624, 0.78, 0.3958], ["O", 0.89, 0.3528, 0.2236], ["Dy", 0.5852, 0.784, 0.3164], ["O", 0.188, 0.5267, 0.1203], ["O", 0.9419, 0.5811, 0.1926], ["O", 0.4455, 0.2225, 0.4412], ["Dy", 0.2843, 0.3801, 0.2041], ["Dy", 0.0088, 0.4242, 0.0783], ["O", 0.1917, 0.6751, 0.8856], ["O", 0.8689, 0.3288, 0.9956], ["O", 0.2387, 0.7928, 0.2393], ["O", 0.623, 0.1244, 0.2262], ["O", 0.1043, 0.9599, 0.5226], ["Dy", 0.5247, 0.1504, 0.6065], ["O", 0.1637, 0.5407, 0.4004], ["Dy", 0.3791, 0.005, 0.8576], ["Dy", 0.449, 0.0853, 0.3055], ["O", 0.6716, 0.57, 0.9896], ["Dy", 0.8006, 0.351, 0.5932], ["O", 0.1303, 0.6599, 0.6394], ["Dy", 0.9961, 0.2325, 0.3275], ["O", 0.4045, 0.7511, 0.5654], ["O", 0.6823, 0.7642, 0.4812], ["O", 0.9106, 0.6441, 0.485], ["Dy", 0.6293, 0.9746, 0.0878], ["O", 0.4769, 0.9057, 0.1898], ["O", 0.2475, 0.9559, 0.998], ["Dy", 0.195, 0.1236, 0.0915], ["O", 0.4392, 0.5922, 0.8002], ["O", 0.3275, 0.2233, 0.6525], ["O", 0.6547, 0.4004, 0.2525], ["O", 0.6833, 0.8109, 0.978], ["Zr", 0.9334, 0.9873, 0.1119], ["O", 0.1078, 0.1435, 0.7302], ["O", 0.9142, 0.4919, 0.677], ["Dy", 0.2985, 0.7369, 0.7366], ["O", 0.3602, 0.3835, 0.8357], ["O", 0.3678, 0.4266, 0.3603], ["Dy", 0.7462, 0.0529, 0.3755], ["O", 0.9291, 0.8749, 0.9591], ["O", 0.1542, 0.4053, 0.6378], ["O", 0.4471, 0.6575, 0.0375], ["Zr", 0.7699, 0.4304, 0.8981], ["O", 0.8677, 0.1145, 0.231], ["O", 0.6477, 0.7584, 0.7394], ["Dy", 0.2547, 0.0475, 0.592], ["O", 0.6429, 0.3172, 0.9796]]}, "run_times": ["r²SCAN and HSE06 on the channel's crystal in our DFT code (4 atoms): 11 s on 16 vCPUs (Intel Xeon).", "melt, quench and vibrations of the glass with PET-MAD, 6 runs (104 atoms): 1,072 to 2,290 s each on 4 vCPUs (AMD EPYC, Intel Xeon).", "r²SCAN relaxation of the glass in our DFT code, 6 runs (104 atoms): 164 to 837 s each on 16 vCPUs (Intel Xeon).", "levels of the glass in our DFT code, once with HSE06 and twice with dielectric-dependent PBE0, 6 runs (104 atoms): 377 to 529 s each on 16 vCPUs (Intel Xeon).", "melt and quench of the insulator on the channel with PET-MAD, 10 runs (281 atoms): 565 to 1,528 s each on 16 vCPUs (AMD EPYC, Intel Xeon).", "r²SCAN relaxation of the stack in our DFT code, 10 runs (371 atoms): 270 to 709 s each on 16 vCPUs (AMD EPYC, Intel Xeon)."]}